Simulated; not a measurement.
{"formula": "GaAs", "space_group": "F-43m", "property": "the electronic and static permittivities, Born charges and optical vibrations at Γ", "method": {"name": "the dielectric response, starting from the crystal as relaxed in HSEsol", "program": "our DFT code", "run_in": "HSEsol", "as_run": ["Our DFT code calculated the response to a field and the vibrations at Γ by perturbation theory in HSEsol, for the relaxed crystal."], "by_quantity": ["birefringence: HSEsol, of the electrons alone, at long wavelengths; in size", "refractive index: HSEsol, of the electrons alone, at long wavelengths"], "in_general": "Perturbation theory gives the electronic permittivity and, except in most magnets, the Born charges. Where it can't take the ground state's functional, another stands in. Harmonic vibrations give the ions' part. Against measurements, r²SCAN's electronic permittivity was typically 5% off (HSE06's 2%), at worst 31% high or 66% low, and the top frequency 3%. Across 120 crystals, r²SCAN's static permittivity was typically 4% off below 20, and 21% above. Our DFT code gives the electrons' response and force constants. A repeat uses VASP. Our own scripts take slopes where runs give only forces or Berry phases, impose symmetry and sum rules, find the modes, and apply Gonze and Lee's formulas."}, "notes": ["Our DFT code calculated the response to a field and the vibrations at Γ by perturbation theory in HSEsol, for the relaxed crystal."], "values": {"electronic_permittivity": 10.84, "static_permittivity": 12.7, "refractive_index": 3.293, "birefringence": 0, "lowest_optical_vibration_at_Γ_in_cm⁻¹": 275, "highest_vibration_at_Γ_without_the_longitudinal_shift_in_cm⁻¹": 275, "highest_vibration_at_Γ_with_the_longitudinal_shift_in_cm⁻¹": 297}, "structure": {"cell": {"a": 5.629}, "sites": [["Ga", "4a", 0, 0, 0], ["As", "4c", 0.25, 0.25, 0.25]], "relaxed_in": "HSEsol", "starting_structure": "a measured one from the Crystallography Open Database"}, "notes_on_the_results": {"notes": ["Electronic permittivity ε∞, with the ions held: 10.84. Well below the gap and above the vibrations, the mean gives a refractive index of 3.293.", "Born charges in e, as means over directions: Ga +2.12, As −2.12.", "Static permittivity, with the ions free and the cell held: 12.7. The ions' part comes from the vibration at 275 cm⁻¹, whose kinetic energy is 52% Ga and 48% As.", "Optical vibrations at Γ, without the longitudinal shift, in cm⁻¹: 275* (×3). Those marked * are infrared-active. With the field that a long polar wave brings, the highest frequency in any direction is 297 cm⁻¹."]}, "run_times": {"this_calculation": ["Our DFT code, HSEsol DFPT Γ-point phonons with their ground state (2 atoms, 8×8×8 k-mesh): 55 s on 16 vCPUs (Intel Xeon).", "Our DFT code, HSEsol single point (2 atoms, 6×6×6 k-mesh): 6 s on 16 vCPUs (Intel Xeon).", "Our DFT code, HSEsol DFPT permittivity and Born charges with their ground state (2 atoms, 6×6×6 k-mesh, 8×8×8 non-uniform k-mesh for the field's response in a reduced basis, 3×3×3 k-mesh for the exact exchange in that response): 36 s on 16 vCPUs (Intel Xeon).", "Together these used 26 vCPU-minutes."]}}